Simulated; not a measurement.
{"formula": "AcFeO3", "space_group": "Imma", "property": "altermagnetism and spin splitting", "method": {"name": "r²SCAN+U (U = 2.5 eV on Fe)", "program": "dft", "known_error": "Its classing of a given order agreed with a second analysis for all 137 antiferromagnets in our tests, and r²SCAN overstated the largest splitting by 40% in the one metal that we set against photoemission (Yang et al., arXiv:2405.12575)."}, "notes": ["The remaining notes are on the crystal's structure and ground state.", "In our tests on oxides, the gap in r²SCAN with a U missed measured ones by 0.5 eV on average, and was about as often too wide as too narrow.", "r²SCAN+U can choose the wrong magnetic order, or give one to a crystal that really has none."], "structure": {"cell": {"a": 5.627, "b": 7.953, "c": 5.674}, "sites": [["Fe", "4a", 0, 0, 0], ["Ac", "4e", 0, 0.25, 0.4974], ["O", "4e", 0, 0.25, 0.9463], ["O", "8g", 0.25, 0.0284, 0.25]], "relaxed_in": "r²SCAN+U (U = 2.5 eV on Fe)", "starting_structure": "a calculated one from the Open Quantum Materials Database"}, "values": {"is_altermagnet": true, "largest_spin_moment_within_a_sphere_μB": 3.92, "wave_type": "d", "mean_splitting_in_the_top_1_eV_of_filled_states_eV": 0.028, "mean_splitting_in_the_bottom_1_eV_of_empty_states_eV": 0.011, "largest_splitting_in_those_filled_states_eV": 0.157, "is_clearly_below_other_sorts_of_order": true, "best_other_order_less_best_altermagnet_meV_per_magnetic_atom": 36}, "ground_state": {"method": "r²SCAN+U", "program": "dft", "energy_above_hull_meV_per_atom": 0, "magnetic_order": "antiferromagnetic"}, "notes_on_the_results": {"notes": ["In the calculated order, spins are opposed in all of the Fe–Fe pairs at 3.98 Å and in all at 4.00 Å. The real crystal's pattern can be another.", "It is an altermagnet, of d-wave type. No translation or inversion takes one spin's atoms to the other's, but a twofold rotation does. So the two spins' bands are split, with a sign that changes across two surfaces through Γ. Of the orders that were searched, the best that isn't an altermagnet lies 36 meV per Fe higher. That compares the best order of each sort on the structure and k-points of the search's rougher runs, and so leaves out what each gains by relaxing. An order that alternates from cell to cell is no altermagnet. For each of the 4 distinct ways to double the cell, the one that is most like this order was also run, with no atom moved from this order's own relaxed structure. The lowest of those, which alternates across the (010) planes, lies 80 meV per Fe higher. The energy that is given for the best other order counts the lowest of the doubled cells too.", "The splittings leave out spin–orbit coupling, and are between each band and the same band of the other spin at its k-point. A mean splitting is over a mesh of 1,009 k-points that is skewed to keep off the planes where symmetry allows no splitting. The largest splitting found in the top 1 eV of the filled states is 0.16 eV, between −1.14 and −0.98 eV from the valence top, at a point near k = (0, 0.67, 0.33). Bands are paired in order of energy, which understates a splitting where they cross. Here k is in the reciprocal axes of the conventional cell.", "The remaining notes are on the crystal's structure and ground state.", "The crystal's relaxation began in space group Pnma with 20 atoms in the primitive cell, and ended within 0.03 Å of the higher symmetry of space group Imma."]}, "run_times": {"this_property": ["r²SCAN+U single point with band energies (10 atoms, 300 k-points, bands at 504 k-points, spin-polarised): 71 s on 16 vCPUs (Intel Xeon).", "r²SCAN+U single point (10 atoms, 6×6×6 k-mesh, spin-polarised): 80 s on 4 vCPUs (Intel Xeon).", "r²SCAN+U single point, 4 runs (20 atoms, 108 k-points, spin-polarised): 26 to 52 s each on 16 vCPUs (Intel Xeon), summing to 2.3 min.", "Together these used 61 vCPU-minutes."]}}